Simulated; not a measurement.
{"formula": "Li6FeCl8", "space_group": "I4/mmm", "property": "dielectric response", "method": {"name": "r²SCAN+U (U = 2.5 eV on Fe) finite displacements for the vibrations and the Born charges, by forces and Berry phases, and HSE06 perturbation theory for the electronic permittivity, at 0 K, in its magnetic order and averaged over that order's domains", "program": "dft", "known_error": "In our tests of this method on magnetic insulators in which HSE06 gave a value, most of them with a U, the electronic permittivity was typically 5% from the measured one (12 crystals, whose mean errors reached 10%), and the static one typically 7% (15, many measured at room temperature, whose mean errors reached 21%)."}, "notes": ["The indices and the reflectance, at normal incidence, hold well below the gap and above the vibrations, and the polarisability is by Clausius and Mossotti's relation. A single permittivity is a mean over directions, and the single index and the reflectance follow from the mean electronic permittivity. The principal indices are listed lowest first, and the birefringence is their spread.", "Tensors have x along a and y in the plane of a and b, and a Born tensor is that of the atom at its site's listed position, with a row for each direction of the field. An element's sites are numbered in the structure's order.", "The listed frequencies are harmonic, at Γ and transverse, with each degenerate set given once. Stability away from Γ wasn't calculated.", "The remaining notes are on the crystal's structure and ground state.", "In our tests on five chlorides and bromides, the gap in r²SCAN with a U was up to 1.5 eV too narrow.", "r²SCAN+U can choose the wrong magnetic order, or give one to a crystal that really has none.", "With a U, an order of the d orbitals can distort a crystal far more than it really does."], "caution": "Some of these results are doubtful; see the notes after them.", "values": {"static_permittivity": 10.7, "electronic_permittivity": 2.9, "ionic_permittivity": 7.79, "refractive_index": 1.7, "principal_refractive_indices": [1.7, 1.703, 1.703], "birefringence": 0.003, "reflectance_below_the_gap": 0.067, "electronic_polarisability_Å3_per_formula_unit": 24.9, "static_permittivity_tensor": [[10.5, 0, 0], [0, 10.5, 0], [0, 0, 11.1]], "electronic_permittivity_tensor": [[2.9, 0, 0], [0, 2.9, 0], [0, 0, 2.89]], "born_charges_e": [{"site": "Li1", "mean": 1.17, "tensor": [[0.96, 0, 0], [0, 1.38, 0], [0, 0, 1.18]]}, {"site": "Li2", "mean": 1.17, "tensor": [[1.18, 0, 0.15], [0, 1.18, 0.15], [0.14, 0.14, 1.17]]}, {"site": "Fe", "mean": 1.99, "tensor": [[2.05, 0, 0], [0, 2.05, 0], [0, 0, 1.87]]}, {"site": "Cl1", "mean": -1.17}, {"site": "Cl2", "mean": -1.12, "tensor": [[-1.11, 0, 0], [0, -1.11, 0], [0, 0, -1.13]]}, {"site": "Cl3", "mean": -1.12, "tensor": [[-1.14, -0.03, 0], [-0.03, -1.14, 0], [0, 0, -1.08]]}], "infrared_active_frequencies_cm-1": [112, 114, 127, 179, 179, 183, 183, 193, 214, 215, 218, 222, 224, 352, 354], "permittivity_that_each_adds": [0.0, 0.01, 0.0, 0.1, 0.01, 2.39, 0.02, 4.7, 0.23, 0.0, 0.01, 0.31, 0.0, 0.0, 0.0], "other_optical_frequencies_cm-1": [75, 111, 113, 114, 115, 128, 158, 180, 195, 202, 208, 210, 211, 245, 399], "highest_polar_longitudinal_frequency_cm-1": 374}, "structure": {"cell": {"a": 7.243, "c": 10.289}, "sites": [["Li", "4c", 0, 0.5, 0], ["Li", "8f", 0.25, 0.25, 0.25], ["Fe", "2a", 0, 0, 0], ["Cl", "4d", 0, 0.5, 0.25], ["Cl", "4e", 0, 0, 0.2433], ["Cl", "8h", 0.242, 0.242, 0]], "relaxed_in": "r²SCAN+U (U = 2.5 eV on Fe)", "starting_structure": "a calculated one from the Materials Project"}, "ground_state": {"method": "r²SCAN+U", "program": "dft", "energy_above_hull_meV_per_atom": 2, "magnetic_order": "antiferromagnetic"}, "notes_on_the_results": {"notes": ["Those differ slightly, which adds to the error of any difference between the runs, and can by itself fail a check.", "Perturbation theory here doesn't take r²SCAN with spin, so the electronic permittivity is HSE06's, on the same structure. The field's k-mesh was a little too coarse. So HSE06's response is corrected by half of the change that PBEsol+U shows from that mesh to a converged one, since HSE06's electronic permittivity changed by about that share in our tests. Uncorrected, the mean electronic permittivity is 2.87.", "Of the 7.79 that the ions add to the mean permittivity, 4.70 comes from the vibration at 193 cm⁻¹ (kinetic energy 81% Li and 18% Cl) and 2.39 from that at 183 cm⁻¹ (72% Li and 21% Cl). The lowest vibration that adds 0.1 or more is at 179 cm⁻¹ (64% Cl, 18% Li and 18% Fe), and adds 0.10. The polar vibrations' mean frequency, weighted by what each adds and taken over inverse squares, is 191 cm⁻¹.", "The lowest optical vibration's kinetic energy is 100% Cl, and the highest one's 100% Li.", "The structure's symmetry forbids piezoelectricity.", "For comparison, the crystal was relaxed again and calculated wholly in PBEsol, with a U of 3.5 eV on Fe. Its volume there is 2.9% smaller, and its space group is Fm-3m. Its gap on the k-mesh is then 3.08 eV. That gives a mean electronic permittivity of 3.17 and a static one of 10.3, with the lowest vibration at 108 cm⁻¹. That relaxation, and any run in PBEsol with phonons or Berry phases, count in this record's times, but not in its values.", "The remaining notes are on the crystal's structure and ground state.", "The crystal's structure is within 0.1 Å of space group Fm-3m.", "The crystal's relaxation began in space group Fm-3m with 15 atoms in the primitive cell, and didn't keep that symmetry.", "The spins lie 7.2 Å or more apart and hardly couple, so they would be paramagnetic at all but the lowest temperatures."]}, "run_times": {"this_property": ["r²SCAN+U finite-difference Γ-point phonons with their ground state (30 atoms, 24 k-points, spin-polarised): 18 min on 16 vCPUs (AMD EPYC).", "r²SCAN+U single point with Berry-phase polarisation, 27 runs (30 atoms, 48 k-points, spin-polarised): 20 s to 1.7 min each on 16 vCPUs (AMD EPYC), summing to 34 min.", "HSE06 single point (30 atoms, 4 k-points, spin-polarised): 3.2 min on 16 vCPUs (AMD EPYC).", "HSE06 DFPT permittivity and Born charges with their ground state (30 atoms, 4 k-points, spin-polarised): 17 min on 32 vCPUs (AMD EPYC).", "PBEsol+U single point, 2 runs (30 atoms, 24 k-points, spin-polarised): 17 to 37 s each on 4 vCPUs.", "PBEsol+U single point (30 atoms, 72 k-points, spin-polarised): 13 s on 16 vCPUs (AMD EPYC).", "PBEsol+U search for the lowest filling of the orbitals (30 atoms, 4 k-points, spin-polarised, light settings): 2.7 min on 4 vCPUs (Intel Xeon Platinum 8488C).", "PBEsol+U single point with band energies, 3 runs (30 atoms, 72 k-points, spin-polarised): from 20 s (bands at 22 k-points) to 28 s (bands at 52 k-points) on 16 vCPUs (AMD EPYC), summing to 72 s.", "PBEsol+U single point with band energies (30 atoms, 72 k-points, bands at 52 k-points, spin-polarised): 2.8 min on 4 vCPUs (Intel Xeon Platinum 8124M).", "PBEsol+U DFPT permittivity and Born charges with their ground state (30 atoms, 4 k-points, spin-polarised): 55 s on 16 vCPUs (AMD EPYC).", "PBEsol+U DFPT permittivity and Born charges with their ground state (30 atoms, 24 k-points, further k-points of its own for the field's response, spin-polarised): 84 s on 16 vCPUs (AMD EPYC).", "PBEsol+U relaxation (30 atoms, 24 k-points, spin-polarised, 6 steps): 59 s on 4 vCPUs (Intel Xeon 6975P-C).", "PBEsol+U relaxation (30 atoms, 72 k-points, spin-polarised, 2 steps): 4 s on one H100 GPU.", "PBEsol+U DFPT Γ-point phonons, permittivity and Born charges with their ground state (30 atoms, 24 k-points, 192-point k-mesh for the field's response in a reduced basis, spin-polarised): 42 min on 16 vCPUs (AMD EPYC).", "Together these used 37 vCPU-hours and 4 s of an H100."]}}